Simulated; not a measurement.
{"material": "amorphous SiO₂/largely crystalline HfO₂ with an oxide layer of Rb", "family": "dipole layers between amorphous silica and largely crystalline hafnia", "design": {"dopant": "Rb", "codopant": null, "share": 50}, "added_cations_1e14_per_cm2": {"Rb": 7.26}, "method": "Learned potentials made this structure. NEP89 quenched the two films, and PET-MAD relaxed them, and then, with every mass set to 25 u, melted the middle of the stack at 5000 K, held it at 3200 K for 4.5 ps, cooled it to 1400 K in 9 ps and then to 100 K, and relaxed it. r²SCAN at 500 eV (PAW, Γ point, dipole correction) then relaxed it for up to 12 steps, towards 0.12 eV/Å. Atoms tagged 0 stayed where the potentials put them, and those tagged 2 moved as one body. The undoped stacks' and crystalline oxides' values were calculated beforehand in the DFT code, with the same PAW files. A threshold shift is the vacuum step of a blank, which is the same stack with a layer of HfO₂, less this stack's.", "check_against_measurements": "This method missed its check: for six elements, differences between mean shifts were 0.32 V off, where 0.25 was allowed and predicting no change gives 0.44. That supports a large change's direction, and not its size. The other quantities are unchecked. No measured shift was compared for Rb.", "limits": "There is no silicon channel, gate metal or fixed charge, and the layer was put at the interface by hand. The potentials have no explicit long-range electrostatics. PET-MAD's energies favour large dipoles more than r²SCAN's do, so it probably exaggerates differences between layers. The slab's free faces can set its gap. The melt's height is fixed by an assumed volume for each oxide, which the added thickness mostly repeats.", "note": "This is one small glass. Its step scatters from glass to glass by 0.6 to 1.2 V, depending on the layer, so only the mean of many is a prediction. A state's shares are as the DFT code divides it among the atoms, and another division would give other shares.", "zero_of_the_shifts": "The blank only adds HfO₂ to HfO₂, which should shift nothing, yet its vacuum step lies 0.26 ± 0.05 V from that of the stack with no layer, for an unknown cause. So the zero of these shifts is unsure by about that much, and those from the blank were mostly more negative than the measured ones.", "threshold_shift_of_all_cells_V": {"mean": -2.166, "standard_error": 0.126, "cells": 112, "mean_from_the_stack_with_no_layer": -1.906}, "r2SCAN": {"vacuum_step_hafnia_less_silica_eV": 1.216, "slab_gap_eV": 2.299, "highest_filled_state_shares": {"O": 0.92, "Si": 0.0, "Hf": 0.04, "Rb": 0.04}, "lowest_empty_state_shares": {"O": 0.59, "Si": 0.19, "Hf": 0.01, "Rb": 0.21}, "threshold_shift_V": -2.86, "largest_force_left_eV_per_angstrom": 0.087, "dopants": {"Rb": {"effective_coordination_number": 4.08, "oxygen_bond_angstrom": 2.769, "share_of_its_oxygens_on_Si": 0.2, "share_of_its_oxygens_on_Hf": 0.8}}, "Si_O_Si_bridges": 47, "oxygens_on_one_Si": 2, "O_O_bonds": 0}, "structure_from_the_learned_potentials": {"cell_angstrom": [10.5, 10.5, 29.0], "elements": "O Si Si O O Si Si O O Si O O Si O O O O O Si O O O O O O O O O Si O O Si O O O Si Si O O O Si O O O Si O O Si O O Si Si Si O Si O O O O Si O O Si Si Si O Si Si O O O O O O Hf O Hf Hf O O O O Hf Hf O Hf O O O O O O Hf Hf O O Hf Hf O O Hf O O Hf Hf O O O O Hf Hf O O Hf O O Hf O O O O O Hf O O Hf O Hf O Hf O O O O Hf O O O Hf O O O O Hf O Rb Rb Rb Rb O Rb Rb Rb O O Rb", "tags": "011101000001011010001111010101010000000011110111101000111001010111011001112211222121221112221211221122122221111211211122121212111222221211221121111111111111", "positions_angstrom": [[0.079, 10.281, 7.453], [7.321, 2.703, 11.419], [6.208, 5.304, 11.009], [1.007, 3.568, 9.61], [1.404, 2.57, 7.25], [6.444, 3.257, 8.832], [5.028, 10.358, 6.818], [2.867, 2.865, 5.14], [10.083, 4.404, 7.473], [9.795, 4.608, 5.862], [2.537, 8.238, 8.222], [7.568, 2.616, 9.819], [1.362, 2.436, 5.628], [2.39, 6.855, 10.814], [4.377, 0.322, 10.734], [9.0, 10.304, 5.294], [9.859, 7.413, 10.578], [5.268, 10.115, 8.397], [1.043, 3.939, 8.049], [8.203, 4.44, 5.511], [9.001, 9.053, 8.945], [8.256, 8.315, 12.472], [0.633, 2.095, 11.754], [1.097, 8.923, 9.893], [4.459, 1.349, 6.514], [10.041, 10.075, 11.914], [0.972, 0.906, 5.238], [4.062, 8.482, 10.205], [0.024, 10.211, 5.816], [2.138, 4.501, 11.734], [4.045, 9.175, 6.285], [4.602, 1.881, 10.607], [6.815, 3.069, 7.294], [0.403, 8.743, 5.295], [2.076, 5.134, 7.655], [9.358, 0.05, 8.506], [3.682, 5.298, 7.877], [0.218, 3.483, 5.101], [10.279, 6.094, 5.412], [7.656, 1.917, 5.175], [6.733, 8.177, 11.915], [0.265, 7.799, 13.132], [5.768, 2.215, 11.723], [3.123, 2.418, 10.934], [0.621, 7.326, 6.035], [3.726, 5.163, 9.469], [7.218, 4.284, 11.865], [5.145, 9.647, 9.94], [6.771, 6.771, 11.05], [2.228, 7.192, 5.824], [9.83, 8.368, 12.01], [4.264, 2.882, 5.986], [7.805, 0.562, 6.04], [8.265, 0.832, 7.585], [9.861, 1.064, 11.357], [5.095, 2.406, 9.184], [6.252, 4.761, 9.454], [6.435, 10.212, 6.035], [4.238, 3.925, 7.243], [3.229, 5.477, 10.962], [4.31, 6.599, 7.123], [4.683, 5.305, 11.716], [3.308, 7.849, 6.833], [1.662, 3.109, 10.993], [2.53, 8.162, 9.819], [9.769, 1.003, 9.746], [7.058, 3.302, 5.723], [10.312, 8.087, 9.141], [6.516, 9.296, 10.687], [5.545, 3.432, 5.106], [0.199, 7.421, 7.619], [8.55, 1.842, 12.047], [9.832, 9.036, 18.224], [5.693, 8.192, 13.083], [4.285, 3.766, 22.373], [0.403, 3.769, 23.848], [5.93, 9.0, 19.754], [6.65, 2.232, 16.702], [5.7, 5.521, 21.89], [3.17, 5.516, 22.085], [2.844, 0.265, 23.896], [7.345, 8.985, 18.265], [6.948, 2.015, 23.473], [0.664, 5.441, 19.823], [8.422, 5.516, 22.085], [6.949, 9.014, 23.474], [4.632, 9.112, 18.145], [4.912, 1.553, 17.954], [7.469, 5.285, 18.711], [8.094, 7.264, 23.897], [5.654, 3.769, 23.845], [5.697, 2.019, 21.888], [3.409, 7.458, 18.106], [1.7, 9.013, 23.475], [9.82, 0.209, 20.218], [1.731, 3.784, 19.637], [1.699, 5.515, 23.476], [4.286, 7.266, 22.374], [7.025, 7.31, 20.003], [7.207, 2.631, 18.683], [1.699, 2.015, 23.473], [0.403, 0.269, 23.847], [4.723, 5.89, 18.136], [9.536, 3.766, 22.373], [9.535, 7.267, 22.374], [0.402, 7.27, 23.849], [0.448, 2.02, 21.89], [9.783, 1.954, 18.244], [1.845, 0.232, 20.085], [8.457, 7.219, 18.414], [5.766, 5.68, 19.772], [3.172, 9.015, 22.085], [4.503, 7.364, 20.255], [8.831, 3.878, 18.262], [8.094, 0.264, 23.896], [2.05, 9.163, 18.074], [8.524, 0.149, 18.569], [1.829, 7.031, 19.391], [2.844, 7.263, 23.898], [3.171, 2.018, 22.084], [7.818, 0.643, 16.641], [8.421, 9.016, 22.085], [3.218, 0.233, 18.566], [2.845, 3.765, 23.899], [5.475, 2.897, 15.353], [9.535, 0.267, 22.372], [4.903, 3.775, 20.2], [5.717, 1.937, 19.797], [4.479, 0.276, 20.249], [4.284, 0.266, 22.372], [5.652, 0.27, 23.846], [0.45, 5.52, 21.891], [8.421, 2.017, 22.083], [5.652, 7.269, 23.849], [0.7, 8.956, 19.703], [0.449, 9.019, 21.889], [1.963, 1.622, 17.935], [10.104, 5.489, 18.101], [6.95, 5.515, 23.475], [5.7, 9.019, 21.89], [9.865, 7.266, 20.221], [9.698, 3.784, 20.222], [8.095, 3.765, 23.898], [0.763, 1.986, 19.651], [8.222, 6.997, 16.522], [5.878, 5.646, 15.739], [6.465, 9.005, 15.67], [10.27, 1.341, 15.656], [8.876, 5.726, 14.091], [3.06, 7.013, 16.283], [3.641, 2.31, 13.82], [3.055, 7.83, 13.623], [0.446, 7.765, 16.017], [7.036, 0.306, 19.948], [8.182, 3.525, 16.371], [3.211, 3.866, 17.305]]}, "structure_after_r2SCAN": {"cell_angstrom": [10.5, 10.5, 29.0], "elements": "O Si Si O O Si Si O O Si O O Si O O O O O Si O O O O O O O O O Si O O Si O O O Si Si O O O Si O O O Si O O Si O O Si Si Si O Si O O O O Si O O Si Si Si O Si Si O O O O O O Hf O Hf Hf O O O O Hf Hf O Hf O O O O O O Hf Hf O O Hf Hf O O Hf O O Hf Hf O O O O Hf Hf O O Hf O O Hf O O O O O Hf O O Hf O Hf O Hf O O O O Hf O O O Hf O O O O Hf O Rb Rb Rb Rb O Rb Rb Rb O O Rb", "tags": "011101000001011010001111010101010000000011110111101000111001010111011001112211222121221112221211221122122221111211211122121212111222221211221121111111111111", "positions_angstrom": [[0.079, 10.281, 7.453], [7.373, 2.74, 11.424], [6.279, 5.34, 10.996], [1.06, 3.579, 9.607], [1.404, 2.57, 7.25], [6.465, 3.279, 8.846], [5.028, 10.358, 6.818], [2.867, 2.865, 5.14], [10.083, 4.404, 7.473], [9.795, 4.608, 5.862], [2.537, 8.238, 8.222], [7.594, 2.629, 9.813], [1.362, 2.436, 5.628], [2.416, 6.857, 10.778], [4.454, 0.345, 10.763], [9.0, 10.304, 5.294], [9.896, 7.399, 10.539], [5.268, 10.115, 8.397], [1.043, 3.939, 8.049], [8.203, 4.44, 5.511], [9.012, 9.052, 8.93], [8.339, 8.379, 12.405], [0.666, 2.125, 11.73], [1.11, 8.947, 9.867], [4.459, 1.349, 6.514], [10.115, 10.102, 11.854], [0.972, 0.906, 5.238], [4.062, 8.526, 10.207], [0.024, 10.211, 5.816], [2.191, 4.526, 11.729], [4.045, 9.175, 6.285], [4.655, 1.911, 10.661], [6.815, 3.069, 7.294], [0.403, 8.743, 5.295], [2.076, 5.134, 7.655], [9.358, 0.05, 8.506], [3.682, 5.298, 7.877], [0.218, 3.483, 5.101], [10.279, 6.094, 5.412], [7.656, 1.917, 5.175], [6.819, 8.225, 11.864], [0.398, 7.859, 13.022], [5.831, 2.241, 11.752], [3.165, 2.417, 10.98], [0.621, 7.326, 6.035], [3.743, 5.15, 9.46], [7.287, 4.322, 11.822], [5.174, 9.666, 9.947], [6.841, 6.807, 11.022], [2.228, 7.192, 5.824], [9.907, 8.401, 11.951], [4.264, 2.882, 5.986], [7.805, 0.562, 6.04], [8.265, 0.832, 7.585], [9.906, 1.093, 11.333], [5.115, 2.438, 9.218], [6.297, 4.797, 9.429], [6.435, 10.212, 6.035], [4.238, 3.925, 7.243], [3.283, 5.498, 10.961], [4.31, 6.599, 7.123], [4.748, 5.362, 11.675], [3.308, 7.849, 6.833], [1.718, 3.132, 11.004], [2.542, 8.175, 9.821], [9.791, 1.022, 9.716], [7.058, 3.302, 5.723], [10.33, 8.094, 9.132], [6.582, 9.303, 10.601], [5.545, 3.432, 5.106], [0.199, 7.421, 7.619], [8.595, 1.854, 12.021], [9.887, 9.848, 17.982], [5.765, 8.321, 13.011], [4.366, 4.576, 22.124], [0.484, 4.579, 23.598], [5.972, 9.817, 19.508], [6.717, 3.004, 16.459], [5.782, 6.331, 21.641], [3.252, 6.326, 21.836], [2.926, 1.075, 23.646], [7.398, 9.791, 18.041], [7.03, 2.825, 23.224], [0.728, 6.242, 19.577], [8.503, 6.326, 21.836], [7.031, 9.825, 23.224], [4.68, 9.916, 17.863], [4.96, 2.353, 17.672], [7.526, 6.088, 18.511], [8.175, 8.074, 23.648], [5.735, 4.579, 23.596], [5.779, 2.829, 21.638], [3.458, 8.251, 17.884], [1.781, 9.824, 23.225], [9.89, 0.999, 19.968], [1.791, 4.583, 19.357], [1.78, 6.325, 23.226], [4.367, 8.076, 22.125], [7.067, 8.122, 19.772], [7.236, 3.453, 18.444], [1.78, 2.825, 23.224], [0.485, 1.079, 23.597], [4.794, 6.697, 17.864], [9.618, 4.576, 22.124], [9.617, 8.078, 22.124], [0.484, 8.081, 23.6], [0.53, 2.83, 21.64], [9.818, 2.75, 18.037], [1.912, 1.06, 19.83], [8.501, 8.022, 18.224], [5.807, 6.486, 19.527], [3.253, 9.825, 21.836], [4.554, 8.18, 19.979], [8.871, 4.679, 18.073], [8.176, 1.075, 23.646], [2.101, 9.961, 17.838], [8.578, 0.948, 18.351], [1.89, 7.83, 19.162], [2.925, 8.073, 23.648], [3.252, 2.828, 21.835], [7.873, 1.424, 16.388], [8.502, 9.827, 21.836], [3.267, 1.035, 18.31], [2.926, 4.575, 23.649], [5.593, 3.573, 15.017], [9.616, 1.077, 22.123], [4.954, 4.586, 19.941], [5.754, 2.748, 19.551], [4.537, 1.079, 19.984], [4.366, 1.077, 22.123], [5.734, 1.08, 23.597], [0.532, 6.33, 21.641], [8.503, 2.827, 21.834], [5.734, 8.079, 23.599], [0.754, 9.77, 19.466], [0.531, 9.829, 21.64], [1.998, 2.396, 17.621], [10.154, 6.28, 17.85], [7.031, 6.325, 23.225], [5.781, 9.829, 21.641], [9.925, 8.072, 19.957], [9.777, 4.589, 19.974], [8.177, 4.575, 23.648], [0.824, 2.794, 19.415], [8.267, 7.804, 16.319], [5.908, 6.387, 15.441], [6.554, 9.714, 15.493], [10.362, 2.256, 15.533], [9.094, 6.118, 14.361], [3.041, 7.764, 16.074], [3.758, 2.248, 14.094], [3.107, 8.168, 13.481], [0.459, 8.637, 15.8], [7.085, 1.127, 19.697], [8.277, 4.283, 16.158], [3.235, 4.695, 17.04]]}, "run_times": ["melt and quench of 2 cells with the learned potential PET-MAD, 64 runs (156 atoms): 2,021 to 5,232 s each on 4 vCPUs (AMD EPYC, Intel Xeon).", "r²SCAN relaxation, 121 runs (156 atoms): 140 to 1,164 s each on 16 vCPUs (AMD EPYC, Intel Xeon).", "HSE06 single point, 4 runs (156 atoms): 389 to 1,005 s each on 16 vCPUs (AMD EPYC, Intel Xeon)."]}